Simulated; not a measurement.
{"formula": "Bi4O5Br2", "space_group": "P2_1", "property": "refractive index and optical absorption", "method": {"name": "r²SCAN with spin–orbit coupling, by independent particles, with the shift that would give HSE06's gap without the coupling, and without excitons, local fields or phonons", "program": "dft", "known_error": "In our tests it missed 15 measured gaps of compounds of Tl, Pb or Bi by 0.4 eV on average, mostly too low, and eight refractive indices were 4% too high."}, "notes": ["Each transition is smeared by 0.1 eV, which limits how well an onset is placed.", "The remaining notes are on the crystal's structure and ground state.", "With spin–orbit coupling a gap in r²SCAN is usually too narrow, so it needn't be nearer the real one than the gap without."], "caution": "The crystal's structure or ground state is in some doubt; see the notes after the results.", "structure": {"cell": {"a": 10.986, "b": 5.661, "c": 14.647, "beta": 98.23}, "sites": [["Bi", "2a", 0.0659, 0, 0.2185], ["Bi", "2a", 0.0961, 0.0262, 0.9558], ["Bi", "2a", 0.144, 0.9175, 0.6964], ["Bi", "2a", 0.2241, 0.4384, 0.3707], ["Bi", "2a", 0.2341, 0.4694, 0.1156], ["Bi", "2a", 0.288, 0.42, 0.849], ["Bi", "2a", 0.4074, 0.9293, 0.2937], ["Bi", "2a", 0.4226, 0.9269, 0.5428], ["O", "2a", 0.0423, 0.3701, 0.2907], ["O", "2a", 0.0772, 0.7065, 0.0898], ["O", "2a", 0.0805, 0.205, 0.0955], ["O", "2a", 0.1517, 0.1658, 0.804], ["O", "2a", 0.1526, 0.668, 0.8041], ["O", "2a", 0.1946, 0.3809, 0.964], ["O", "2a", 0.2481, 0.6905, 0.2635], ["O", "2a", 0.252, 0.1778, 0.2601], ["O", "2a", 0.4238, 0.686, 0.4204], ["O", "2a", 0.4219, 0.1674, 0.4198], ["Br", "2a", 0.1143, 0.9008, 0.4449], ["Br", "2a", 0.2835, 0.4218, 0.6188], ["Br", "2a", 0.3732, 0.9064, 0.0552], ["Br", "2a", 0.4484, 0.9228, 0.7741]], "relaxed_in": "r²SCAN", "starting_structure": "a measured one from the Crystallography Open Database"}, "values": {"refractive_index_at_long_wavelengths": 2.33, "electronic_permittivity": 5.42, "refractive_index_at_589_nm": 2.45, "refractive_index_at_589_nm_by_polarisation": {"at 29° from a": 2.39, "along b": 2.48, "at 37° from c": 2.49}, "birefringence_at_long_wavelengths": 0.082, "birefringence_at_589_nm": 0.101, "abbe_number": 14, "onset_of_direct_absorption_at_1_per_μm_eV": 3.5, "onset_above_band_gap_eV": 0.22, "onset_of_direct_absorption_at_10_per_μm_eV": 3.81, "direct_absorption_at_589_nm_per_μm": 0, "efficiency_of_an_ideal_solar_cell_0.5_μm_thick_by_direct_absorption_percent": 1.3}, "ground_state": {"method": "r²SCAN", "program": "dft", "energy_above_hull_meV_per_atom": 0, "magnetic_order": "none"}, "notes_on_the_results": {"notes": ["Every transition is moved up by 0.58 eV, which without the coupling would make the least direct gap 3.75 eV, as in HSE06. The coupling narrows r²SCAN's least direct gap by 0.40 eV, to 2.77 eV, which the shift makes 3.35 eV. It narrows r²SCAN's band gap by 0.40 eV, and the same change turns the 3.68 eV in HSE06 into 3.28 eV.", "Some polarisation reaches 1 per μm at 3.45 eV, and at 3.58 eV all of them do, a spread of 0.13 eV. The first polarisation lies nearly perpendicular to the ab plane and the last along b, 90° apart.", "Up to 10 eV, the mean ε₂, smoothed by 0.1 eV, has a peak of 8.2 at 5.2 eV.", "Without the coupling, by the same functional and shift, absorption would reach 1 per μm at 3.97 eV, which is 0.29 eV above its band gap of 3.68 eV; the spread between polarisations would be 0.31 eV; the index at 589 nm would be 2.36; the Abbe number would be 18.6; a film's efficiency would be 0.1%.", "The remaining notes are on the crystal's structure and ground state.", "The ground state's band edges weren't searched for again with spin–orbit coupling, so its gap with that may be too wide.", "Without spin–orbit coupling, a wide gap in r²SCAN of an oxide of Bi is typically within about 10% of the measured edge of absorption."]}, "run_times": {"this_property": ["r²SCAN single point, 2 runs (44 atoms): 10 s (12 k-points) and 32 s (48 k-points) on 16 vCPUs (AMD EPYC).", "HSE06 single point with band energies (44 atoms, 8 k-points, bands at 5 k-points): 73 s on 32 vCPUs (AMD EPYC).", "r²SCAN+SOC single point with band energies (44 atoms, 12 k-points, with a search for the band edges over many further k-points): 97 s on 16 vCPUs (AMD EPYC).", "r²SCAN+SOC single point with independent-particle optics (44 atoms, 18 k-points, 144-point k-mesh for the optics, 758 bands): 26 min on 16 vCPUs (Intel Xeon).", "r²SCAN single point with independent-particle optics, 2 runs (44 atoms, 379 bands): 78 s (24 k-points, 12-point k-mesh for the optics, k·p interpolation between the k-points) and 3.5 min (18 k-points, 144-point k-mesh for the optics) on 16 vCPUs (AMD EPYC).", "Together these used 9.6 vCPU-hours."]}}